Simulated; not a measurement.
{"formula": "Ba3ScTi2O9", "space_group": "P-3m1", "property": "magnetic moments under pressure", "method": {"name": "r²SCAN, from cells of slightly less and more volume with the shape and atoms relaxed, at 0 K", "program": "dft", "known_error": "In our tests of r²SCAN on three strongly magnetic metals, the net moment's fall with pressure was within 12% of the measured one in two of them, but three times too small in YFe₂, and in 29 crystals whose d ln m/d ln V was 1 or more, another meta-GGA found no magnetic order in half, and typically differed by a factor of two in the rest."}, "notes": ["The remaining notes are on the crystal's structure and ground state.", "r²SCAN can give a metal moments that are too large, or that the real one lacks, and can choose the wrong order."], "caution": "The crystal's structure or ground state is in some doubt; see the notes after the results.", "values": {"log_moment_slope_with_log_volume": 0.07, "hydrostatic_bulk_modulus_GPa": 150}, "structure": {"cell": {"a": 5.737, "c": 7.042}, "sites": [["Ba", "1a", 0, 0, 0], ["Ba", "2d", "1/3", "2/3", 0.3292], ["Sc", "1b", 0, 0, 0.5], ["Ti", "2d", "1/3", "2/3", 0.8257], ["O", "3e", 0.5, 0, 0], ["O", "6i", 0.1726, 0.8274, 0.6751]], "relaxed_in": "r²SCAN", "starting_structure": "a calculated one from the Alexandria database"}, "ground_state": {"method": "r²SCAN", "program": "dft", "energy_above_hull_meV_per_atom": 26, "magnetic_order": "ferromagnetic", "kind_of_order_is_decided_in_this_method": false}, "notes_on_the_results": {"notes": ["With 2% less and more volume (steps of 0.02 in ln V), and the shape and atoms relaxed, in the same magnetic order, the pressure changes by +3.15 and −2.86 GPa, which is a bulk modulus of 150 GPa. Each 1% of volume changes a by 0.32% and c by 0.37%.", "The integral of the spin density's size, which is 0.09 μB per atom, changes by −0.28% when squeezed and by +0.01% when stretched, so d ln m/d ln V is 0.07. The net moment doesn't change.", "The remaining notes are on the crystal's structure and ground state.", "The magnetic order is undecided, since the lowest states are too close to rank with confidence.", "The ground state's Fermi level lies about 0.2 eV below a gap of about 2.7 eV, with 1 hole between them for every 15 atoms. The crystal's carriers and moments are those of holes in its anions' p bands. A functional without exact exchange spreads such holes too far, and so can a hybrid on the same symmetric structure. A real crystal would probably trap them, on single anions or in bonds between two, and not be a magnetic metal."]}, "run_times": {"this_property": ["r²SCAN relaxation in a fixed cell, 5 runs (15 atoms, 525 k-points, spin-polarised): from 17 s (1 step) to 32 s (5 steps) on 16 vCPUs, summing to 2.2 min."]}}